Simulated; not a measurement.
{"formula": "Sc2Mn12Si7", "space_group": "P-6", "property": "relaxed structure and formation energy", "method": {"name": "r²SCAN", "program": "dft", "known_error": "On magnetic metals in our tests, it missed measured formation enthalpies by 0.08 eV per atom and volumes by 2% on average. Its competing phases and elements may have used any of our builds. Put on one zero, their energies agreed within 0.13 meV per atom in nine of ten, but about one magnetic run in fifty ended in another state."}, "notes": ["A learned potential took the relaxation's first steps, and DFT finished it. No distortion of lower symmetry was looked for, except any that an order of spins or orbitals brings, so the crystal may be unstable against one.", "The hull is built from a list of measured and predicted phases of these elements, in the same method. Most of those were relaxed by a learned potential and then loosely by DFT, which in a few left the potential's cell as it was.", "In our tests the cohesive energies of 22 transition metals missed by 0.4 eV per atom on average, and a compound carries its elements' errors in proportion.", "The states at the Fermi level are averaged over about 0.1 eV.", "A label such as Sc1 counts that element's sites, in the structure's order.", "The formation energy is relative to hcp Sc (ferromagnetic in r²SCAN, unlike the real metal; the moments lower that metal by about 40 meV per Sc atom), antiferromagnetic δ-Mn (lower in r²SCAN than its usual form) and diamond Si.", "Our list of phases has no other structure of this formula, so none was compared.", "r²SCAN can give a metal moments that are too large, or that the real one lacks, and can choose the wrong order.", "r²SCAN's large moments on Mn made several metals' volumes over 5% too large in our tests."], "caution": "Some of these results are doubtful; see the notes after them.", "values": {"formation_energy_eV_per_atom": -0.402, "energy_above_hull_meV_per_atom": 40, "cohesive_energy_eV_per_atom": 4.19, "band_gap_eV": 0.0, "states_at_fermi_level_per_eV_per_atom": 0.36, "unenhanced_sommerfeld_coefficient_mJ_per_K2_per_mol_of_atoms": 0.86, "density_g_per_cm3": 5.3, "volume_Å3_per_atom": 14.1, "magnetic_order": "ferrimagnetic", "kind_of_order_is_decided_in_this_method": false, "net_moment_μB_per_formula_unit": 0.79, "dimensions_of_bonding": 3, "is_polar": false, "nearest_neighbours_Å": {"Mn–Si": 2.36, "Sc–Si": 2.85}, "neighbours": {"Sc1": "6 Si at 2.85 Å, 12 Mn (6 at 3.14, 3 at 3.28 and 3 at 3.34 Å) and 2 Sc at 3.60 Å", "Sc2": "6 Si at 2.86 Å, 9 Mn (6 at 3.12 and 3 at 3.35 Å) and 2 Sc at 3.60 Å", "Mn1 and Mn3": "4 Si at 2.38 to 2.44 Å, 5 Mn at 2.63 to 2.94 Å and 3 Sc at 3.12 to 3.35 Å", "Mn2": "4 Si (1 at 2.36, 2 at 2.40 and 1 at 2.48 Å), 7 Mn at 2.63 to 2.82 Å and 1 Sc at 3.28 Å", "Mn4": "5 Si (3 at 2.60 and 2 at 2.61 Å) and 7 Mn at 2.81 to 2.94 Å", "Si1": "9 Mn (3 at 2.36 and 6 at 2.61 Å) [tricapped trigonal prism]", "Si2": "7 Mn at 2.39 to 2.60 Å and 2 Sc at 2.86 Å", "Si3": "7 Mn at 2.38 to 2.60 Å and 2 Sc at 2.85 Å"}, "shortest_distances_of_other_pairs_Å": {"Si–Si": 3.6}, "lowest_mixture_of_other_formulas": [{"formula": "Mn5Si3", "space_group": "P6_3/mcm", "share_of_atoms": 0.476, "formation_energy_eV_per_atom": -0.378, "structure_is_from": "the Materials Project"}, {"formula": "ScMnSi", "space_group": "Pnma", "share_of_atoms": 0.286, "formation_energy_eV_per_atom": -0.679, "structure_is_by_analogy": true}, {"formula": "Mn3Si", "space_group": "I4/mmm", "share_of_atoms": 0.238, "formation_energy_eV_per_atom": -0.283, "structure_is_from": "our own calculations"}], "energy_above_that_mixture_meV_per_atom": 40}, "structure": {"cell": {"a": 9.75, "c": 3.596}, "sites": [["Sc", "1a", 0, 0, 0], ["Sc", "1d", "1/3", "2/3", 0.5], ["Mn", "3j", 0.1017, 0.3822, 0], ["Mn", "3j", 0.388, 0.2157, 0], ["Mn", "3k", 0.0502, 0.7653, 0.5], ["Mn", "3k", 0.5387, 0.1103, 0.5], ["Si", "1e", "2/3", "1/3", 0], ["Si", "3j", 0.0847, 0.618, 0], ["Si", "3k", 0.2438, 0.0394, 0.5]], "relaxed_in": "r²SCAN", "before_relaxation": {"source": "a calculated one from the Alexandria database", "space_group": "P-6", "cell": {"a": 9.671, "c": 3.426}, "sites": [["Sc", "1a", 0, 0, 0], ["Sc", "1d", "1/3", "2/3", 0.5], ["Mn", "3j", 0.1017, 0.3837, 0], ["Mn", "3j", 0.3882, 0.2152, 0], ["Mn", "3k", 0.0493, 0.7665, 0.5], ["Mn", "3k", 0.5331, 0.1061, 0.5], ["Si", "1e", "2/3", "1/3", 0], ["Si", "3j", 0.0807, 0.6168, 0], ["Si", "3k", 0.2425, 0.0401, 0.5]]}}, "notes_on_the_results": {"notes": ["The relaxed crystal is itself among the listed phases, one from Alexandria.", "The magnetic order is undecided, since the lowest states are too close to rank with confidence.", "A non-collinear magnetic order, of which none was calculated, is likely to be lower."]}, "run_times": {"relaxation_and_ground_state": ["The learned potential PET-OMat, first guess at the structure, which DFT may not use (21 atoms): 9 s on 4 vCPUs (AMD EPYC).", "r²SCAN single point (21 atoms, 63 k-points, spin-polarised): 53 s on 4 vCPUs (AMD EPYC).", "r²SCAN single point, 46 runs (spin-polarised): from 13 s (21 atoms, 192 k-points, light settings) to 2.2 min (42 atoms, 270 k-points) on 16 vCPUs, summing to 29 min.", "r²SCAN relaxation, 9 runs (spin-polarised): from 21 s (21 atoms, 160 k-points, 2 steps) to 2.5 min (42 atoms, 84 k-points, 7 steps) on 16 vCPUs, summing to 12 min.", "r²SCAN single point (21 atoms, 176 k-points, spin-polarised, light settings): 55 s on 16 vCPUs (AMD EPYC).", "r²SCAN single point with band energies (21 atoms, 540 k-points, bands at 118 k-points, spin-polarised): 97 s on 16 vCPUs (AMD EPYC).", "Together these used 12 vCPU-hours."]}}